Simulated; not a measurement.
{"material": "Fm-3m Ir(111) on P4/mmm CuAu(101)", "family": "joints between two conductors", "design": {"substrate": "CuAu", "film": "Ir", "fit": 1}, "method": "One abrupt interface between two stoichiometric slabs in vacuum, at 0 K, with the film strained to the substrate. Each crystal was relaxed beforehand in r²SCAN+rVV10 in VASP. The learned potential PET-MAD ranked its faces and endings, and with D3 chose the arrangement, and but for a ferromagnet set the film's thinning and inner displacements and each slab's far face, which DFT holds as they are. r²SCAN+rVV10 in our DFT code (PAW, 480 eV, dipole correction) relaxed up to 6 Å on each side of the interface, and the same atoms of each slab alone, for up to three pairs of endings. The values are those of the pair with the highest work of separation less what its two cuts cost in the potential.", "check_against_measurements": {"summary": "The works were compared with published values for 30 pairs. The 6 pairs of solid elements, whose values rest on estimated surface energies, were 0.27 J/m² off (root mean square), but the 24 of a metal on a carbide, nitride or boride, mostly measured as liquid drops and then raised by 28% (the median by which the solid metals' calculated surface energies exceed their liquids' measured surface tensions), were 1.3 J/m² too high on average, and their differences hardly beat predicting none (1.15 against 1.26 J/m²). The work functions of 41 faces, nearly all of elements, were 0.31 eV off, and 0.11 eV too low on average. Works between other compounds, and the distance, are unchecked. About a fifth of the library was added after this comparison: most of its magnets, ordered alloys and semimetals, every crystal of over 24 atoms, and those with Pr, Nd or a noble gas.", "properties": {"work of separation": {"bar": "missed, with an error in a change of 1.18 J/m², against a bar of 0.45 and 1.44 for predicting no change", "least_change_taken_as_resolved": "1.45 J/m²"}, "contact potential": {"bar": "missed, with an error in a change of 0.41 eV, against a bar of 0.30 and 0.82 for predicting no change", "least_change_taken_as_resolved": "0.45 eV"}}}, "warnings": ["Nothing tests whether the two crystals would react, or whether this interface could be grown. Other faces, endings or oxygen contents can give very different values."], "substrate": {"formula": "CuAu", "space_group": "P4/mmm", "face": "(101)", "cells_in_the_ending": 1, "outer_planes_before_relaxing": "CuAu, CuAu at 2.2 Å", "bare_work_function_eV": 5.05}, "film": {"formula": "Ir", "space_group": "Fm-3m", "face": "(111)", "cells_in_the_ending": 1, "outer_planes_before_relaxing": "Ir, Ir at 2.2 Å", "bare_work_function_eV": 5.6}, "fit": "10 cells of Ir(111) on 5 of CuAu(101), with [21-3] along [12-1], in 65.0 Å² and 120 atoms; the film is strained by +2.3% and −0.1% in the plane and −0.4% along its normal", "values": {"work_of_separation_J_per_m2": 3.5, "shortest_distance_across_A": 2.48, "contact_potential_eV": 0.55}, "standard_errors": {}, "definitions": {"work_of_separation_J_per_m2": "The energy to part the interface into two relaxed slabs, with the film still strained.", "shortest_distance_across_A": "The shortest distance between an atom of the substrate and one of the film.", "contact_potential_eV": "The film's work function less the substrate's, on the bare faces that join."}, "search": ["the learned potential PET-MAD, with D3's dispersion, relaxed 32 placings, and has a work of separation of 3.61 J/m² for this one", "CuAu ends, before relaxing and in one cell of its face, in CuAu, CuAu at 2.2 Å"], "other_endings": [], "bonding": "shortest distance across 2.48 Å (Ir–Cu, the film's atom first); contacts within 1.17 times their covalent radii and 0.7 Å of both atoms' shortest: Ir–Cu 23.1 per nm² at 2.48–3.18 Å, Ir–Au 15.4 per nm² at 2.64–2.93 Å", "structure": {"cell_A": [[-5.796, 4.488, 0.0], [-2.898, -8.976, 0.0], [0.0, 0.0, 38.4]], "symbols": "Cu Au Cu Au Cu Au Cu Au Cu Au Cu Au Cu Au Cu Au Cu Au Cu Au Cu Au Cu Au Cu Au Cu Au Cu Au Cu Au Cu Au Cu Au Cu Au Cu Au Cu Au Cu Au Cu Au Cu Au Cu Au Cu Au Cu Au Cu Au Cu Au Cu Au Ir Ir Ir Ir Ir Ir Ir Ir Ir Ir Ir Ir Ir Ir Ir Ir Ir Ir Ir Ir Ir Ir Ir Ir Ir Ir Ir Ir Ir Ir Ir Ir Ir Ir Ir Ir Ir Ir Ir Ir Ir Ir Ir Ir Ir Ir Ir Ir Ir Ir Ir Ir Ir Ir Ir Ir Ir Ir Ir Ir", "substrate_atoms": 60, "positions_from_the_learned_potential_A": [[-5.8, -0.55, 7.11], [-4.35, -2.82, 7.02], [-5.8, -3.08, 9.24], [-4.35, -0.84, 9.31], [-5.8, -1.13, 11.48], [-4.35, -3.37, 11.48], [-5.79, -3.74, 13.73], [-4.36, -1.5, 13.67], [-5.75, -1.96, 15.9], [-4.34, -4.2, 15.96], [-5.85, -4.42, 18.24], [-4.25, -2.32, 18.09], [-5.8, 3.94, 7.11], [-4.35, 1.67, 7.02], [-5.8, 1.41, 9.24], [-7.24, -5.33, 9.31], [-5.8, 3.36, 11.48], [-4.35, 1.12, 11.48], [-5.8, 0.75, 13.68], [-4.34, 3.01, 13.66], [-5.84, 2.55, 15.77], [-4.33, 0.32, 15.89], [-5.56, -0.03, 18.16], [-4.41, 2.44, 17.93], [-2.9, -0.55, 7.11], [-1.45, -2.82, 7.02], [-2.9, -3.08, 9.24], [-1.45, -0.84, 9.31], [-2.9, -1.13, 11.48], [-1.45, -3.37, 11.48], [-2.9, -3.74, 13.71], [-1.47, -1.48, 13.65], [-2.91, -1.95, 15.84], [-1.43, -4.24, 15.88], [-2.79, -4.6, 18.2], [-1.42, -2.39, 17.95], [-5.8, -5.04, 7.11], [-4.35, -7.31, 7.02], [-2.9, 1.41, 9.24], [-4.35, -5.33, 9.31], [-5.8, -5.61, 11.48], [-1.45, 1.12, 11.48], [-2.9, 0.76, 13.68], [-4.33, -5.97, 13.67], [-5.78, -6.42, 15.82], [-1.48, 0.32, 15.91], [-2.94, 0.02, 18.2], [-4.42, -6.65, 18.08], [-2.9, -5.04, 7.11], [-7.25, -2.82, 7.02], [-2.9, -7.57, 9.24], [-7.24, -0.84, 9.31], [-2.9, -5.61, 11.48], [-7.24, -3.37, 11.48], [-2.9, -8.23, 13.71], [-7.24, -1.52, 13.69], [-2.91, -6.45, 15.89], [-7.26, -4.2, 15.95], [-0.3, 0.01, 18.22], [-7.22, -2.26, 18.05], [-4.23, -6.67, 31.38], [-2.88, 2.02, 29.23], [-5.31, -5.46, 27.04], [-4.24, -6.65, 24.8], [-2.89, 2.02, 22.63], [-5.31, -5.46, 20.47], [-7.42, -3.08, 31.38], [-3.17, -7.86, 29.23], [-2.7, -6.35, 27.04], [-7.44, -3.06, 24.81], [-3.17, -7.85, 22.61], [-2.73, -6.32, 20.43], [-0.75, -0.39, 31.38], [-2.3, -0.68, 29.23], [-1.83, 0.83, 27.04], [-0.77, -0.36, 24.81], [-2.33, -0.65, 22.62], [-1.83, 0.83, 20.43], [-2.78, -2.18, 31.38], [-4.33, -2.47, 29.23], [-3.86, -0.97, 27.04], [-2.8, -2.16, 24.82], [-4.36, -2.44, 22.64], [-3.89, -0.93, 20.43], [-4.81, -3.98, 31.38], [-6.36, -4.27, 29.23], [-5.89, -2.76, 27.04], [-4.82, -3.96, 24.82], [-6.36, -4.25, 22.63], [-5.88, -2.76, 20.44], [-6.84, -5.78, 31.38], [-5.49, 2.91, 29.23], [-7.92, -4.56, 27.04], [-6.85, -5.75, 24.81], [-5.49, 2.93, 22.63], [-7.88, -4.56, 20.45], [-5.97, 1.41, 31.38], [-1.72, -3.37, 29.23], [-1.25, -1.87, 27.04], [-5.99, 1.43, 24.81], [-1.75, -3.34, 22.63], [-1.25, -1.82, 20.5], [-2.2, -4.88, 31.38], [-3.75, -5.17, 29.23], [-3.28, -3.66, 27.04], [-2.22, -4.85, 24.81], [-3.77, -5.14, 22.62], [-3.29, -3.62, 20.48], [-3.36, 0.51, 31.38], [-4.91, 0.22, 29.23], [-4.44, 1.72, 27.04], [-3.38, 0.53, 24.82], [-4.94, 0.22, 22.63], [-4.45, 1.71, 20.48], [-5.39, -1.29, 31.38], [-6.94, -1.58, 29.23], [-6.47, -0.07, 27.04], [-5.41, -1.26, 24.82], [-6.96, -1.56, 22.62], [-6.52, -0.05, 20.46]], "relaxed_positions_A": [[-5.8, -0.55, 7.11], [-4.35, -2.82, 7.02], [-5.8, -3.08, 9.24], [-4.35, -0.84, 9.31], [-5.8, -1.13, 11.48], [-4.35, -3.37, 11.48], [-5.77, -3.77, 13.75], [-4.36, -1.52, 13.67], [-5.74, -2.03, 15.89], [-4.33, -4.27, 16.02], [-5.85, -4.37, 18.27], [-4.23, -2.3, 18.08], [-5.8, 3.94, 7.11], [-4.35, 1.67, 7.02], [-5.8, 1.41, 9.24], [-7.24, -5.33, 9.31], [-5.8, 3.36, 11.48], [-4.35, 1.12, 11.48], [-5.8, 0.72, 13.7], [-4.34, 2.99, 13.66], [-5.83, 2.48, 15.74], [-4.33, 0.26, 15.92], [-5.54, -0.01, 18.2], [-4.42, 2.5, 17.93], [-2.9, -0.55, 7.11], [-1.45, -2.82, 7.02], [-2.9, -3.08, 9.24], [-1.45, -0.84, 9.31], [-2.9, -1.13, 11.48], [-1.45, -3.37, 11.48], [-2.9, -3.77, 13.73], [-1.47, -1.51, 13.65], [-2.91, -2.02, 15.81], [-1.42, -4.3, 15.92], [-2.75, -4.58, 18.25], [-1.4, -2.37, 17.93], [-5.8, -5.04, 7.11], [-4.35, -7.31, 7.02], [-2.9, 1.41, 9.24], [-4.35, -5.33, 9.31], [-5.8, -5.61, 11.48], [-1.45, 1.12, 11.48], [-2.9, 0.73, 13.7], [-4.33, -6.0, 13.68], [-5.79, -6.48, 15.81], [-1.48, 0.25, 15.94], [-2.95, 0.08, 18.23], [-4.44, -6.6, 18.08], [-2.9, -5.04, 7.11], [-7.25, -2.82, 7.02], [-2.9, -7.57, 9.24], [-7.24, -0.84, 9.31], [-2.9, -5.61, 11.48], [-7.24, -3.37, 11.48], [-2.9, -8.26, 13.73], [-7.24, -1.55, 13.69], [-2.92, -6.51, 15.88], [-7.27, -4.25, 15.97], [-0.33, 0.05, 18.26], [-7.24, -2.25, 18.03], [-4.25, -6.66, 31.35], [-2.9, 2.03, 29.21], [-5.32, -5.44, 27.02], [-4.25, -6.63, 24.81], [-2.91, 2.04, 22.62], [-5.32, -5.44, 20.49], [-7.43, -3.07, 31.35], [-3.19, -7.85, 29.21], [-2.71, -6.34, 27.02], [-7.45, -3.04, 24.82], [-3.19, -7.83, 22.61], [-2.74, -6.3, 20.44], [-0.77, -0.38, 31.35], [-2.32, -0.66, 29.21], [-1.84, 0.84, 27.02], [-0.78, -0.35, 24.81], [-2.36, -0.63, 22.6], [-1.84, 0.85, 20.44], [-2.8, -2.17, 31.35], [-4.35, -2.46, 29.21], [-3.87, -0.96, 27.02], [-2.81, -2.14, 24.82], [-4.38, -2.43, 22.63], [-3.91, -0.91, 20.45], [-4.83, -3.97, 31.35], [-6.38, -4.26, 29.21], [-5.9, -2.75, 27.02], [-4.84, -3.94, 24.82], [-6.38, -4.23, 22.62], [-5.9, -2.73, 20.45], [-6.85, -5.76, 31.35], [-5.51, 2.93, 29.21], [-7.93, -4.55, 27.02], [-6.87, -5.73, 24.82], [-5.51, 2.94, 22.62], [-7.9, -4.54, 20.47], [-5.99, 1.42, 31.35], [-1.74, -3.36, 29.21], [-1.27, -1.85, 27.02], [-6.0, 1.45, 24.82], [-1.76, -3.32, 22.63], [-1.27, -1.8, 20.5], [-2.22, -4.86, 31.35], [-3.77, -5.15, 29.21], [-3.29, -3.65, 27.02], [-2.24, -4.83, 24.82], [-3.78, -5.13, 22.62], [-3.31, -3.59, 20.49], [-3.38, 0.52, 31.35], [-4.93, 0.23, 29.21], [-4.45, 1.74, 27.02], [-3.39, 0.55, 24.82], [-4.96, 0.25, 22.62], [-4.47, 1.73, 20.48], [-5.41, -1.27, 31.35], [-6.96, -1.56, 29.21], [-6.48, -0.06, 27.02], [-5.43, -1.24, 24.82], [-6.98, -1.55, 22.61], [-6.55, -0.01, 20.46]], "largest_force_eV_per_A": 0.017}, "run_times": ["structure search with the learned potential PET-MAD and D3 (120 atoms): 134 s on 16 vCPUs (AMD EPYC).", "r²SCAN+rVV10 relaxation of a slab in our DFT code, 3 runs (60 to 120 atoms): 28 to 238 s each on 16 vCPUs (AMD EPYC, Intel Xeon).", "r²SCAN+rVV10 single point of a slab in our DFT code (120 atoms): 233 s on 60 vCPUs (AMD EPYC).", "r²SCAN+rVV10 single point of a slab in our DFT code, 2 runs (60 atoms): 40 to 145 s each on 16 vCPUs (Intel Xeon)."]}